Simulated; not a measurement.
{"formula": "V5Ga", "space_group": "Cmmm", "property": "electric field gradients and quadrupole couplings", "method": {"name": "r²SCAN", "program": "dft", "known_error": "In our tests on 74 crystals, none a known magnet or with a U, 83 quadrupole couplings lay typically 10% from the measured ones, but small ones can be far off, and in four salts with nearly degenerate d orbitals Fe's Mössbauer splittings were mostly 1.6 to 3 times too large."}, "notes": ["The gradients are for atoms at rest. Vzz is the tensor's principal value of largest size. A coupling is the size of eQVzz/h, for the isotope's tabulated quadrupole moment Q (Stone, IAEA, INDC(NDS)-0833, 2021). A site's number counts its element's sites in the structure's order.", "The gradients are those of the magnetic state, whose order, uneven filling of the orbitals or slight distortion can give a site a gradient or an asymmetry that the structure's symmetry forbids. Where it makes a site's atoms differ, the largest is given. An NQR line leaves out the hyperfine field of that order, which would split it.", "The remaining notes are on the crystal's structure and ground state.", "r²SCAN can give a metal moments that are too large, or that the real one lacks, and can choose the wrong order."], "caution": "Some of these results are doubtful; see the notes after them.", "structure": {"cell": {"a": 4.26, "b": 12.501, "c": 3.088}, "sites": [["V", "2a", 0, 0, 0], ["V", "4i", 0, 0.3246, 0], ["V", "4j", 0, 0.1624, 0.5], ["Ga", "2c", 0.5, 0, 0.5]], "relaxed_in": "r²SCAN", "starting_structure": "a calculated one from the Alexandria database"}, "values": {"sites": {"V1": {"Vzz_1e21_V_per_m2": -1.98, "asymmetry": 0.75, "isotope": "51V", "quadrupole_coupling_size_MHz": 2.49, "highest_NQR_line_MHz": 0.501}, "V2": {"Vzz_1e21_V_per_m2": -3.01, "asymmetry": 0.11, "isotope": "51V", "quadrupole_coupling_size_MHz": 3.78, "highest_NQR_line_MHz": 0.809}, "V3": {"Vzz_1e21_V_per_m2": -2.44, "asymmetry": 0.58, "isotope": "51V", "quadrupole_coupling_size_MHz": 3.06, "highest_NQR_line_MHz": 0.634}, "Ga": {"Vzz_1e21_V_per_m2": 4.78, "asymmetry": 0.48, "Vzz_axis": "along c", "isotope": "69Ga", "quadrupole_coupling_size_MHz": 19.8, "highest_NQR_line_MHz": 10.2}}}, "ground_state": {"method": "r²SCAN", "program": "dft", "energy_above_hull_meV_per_atom": 25, "magnetic_order": "antiferromagnetic"}, "notes_on_the_results": {"notes": ["By Löwdin's projections, Ga's p orbital along the axis of Vzz holds 0.83 electrons, and the two across it 1.03 each on average. These counts move charge from anions to cations, so they compare only between sites with like neighbours, and to about 0.03 electron. In our tests an imbalance of under 0.2 electron followed the gradient poorly.", "At V1, V2 and V3, a coarser mesh of k-points may change the gradient by up to a quarter, or by 0.04 × 10²¹ V/m² where it is small."]}, "run_times": {"this_property": ["r²SCAN single point with electric field gradients, 2 runs (12 atoms, spin-polarised): 26 s (540 k-points) and 41 s (1,125 k-points) on 16 vCPUs (AMD EPYC).", "r²SCAN single point (12 atoms, 512 k-points, spin-polarised): 35 s on 16 vCPUs (AMD EPYC).", "Together these used 27 vCPU-minutes."]}}